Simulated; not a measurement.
{"formula": "Rb3NaCe2Se6", "space_group": "C2/m", "property": "orbital make-up of the electronic states", "method": {"name": "r²SCAN+rVV10, with Löwdin's projections of the states", "program": "our DFT code", "known_error": "In our tests on 61 crystals, our DFT code and VASP agreed within 0.05 eV on a centre and 1 point on a share nine times in ten, but another choice of orbitals often changes a share by 10 to 60% of itself, and typically moves a centre by 0.1 eV, or by 0.3 for an early metal's d and 0.7 for a metal's p."}, "notes": ["Our DFT code projects the states on free atoms' orbitals, made orthogonal by Löwdin's method, and our own script averages over energy, so counts and shares are approximate.", "A shell's centre is the mean energy of the middle 80% of its filled states, over all its element's atoms, and its marks are the means around their 10% and 90% points. Its count includes its share of the bonds, so a formally empty shell has one too.", "Energies are from the valence-band top, and states are counted down to −12 eV, or −17 for Rb 4p, Ce 5d and Se 4p. A shell may have gaps between its marks, so its centre is a mean and needn't be a level. Weight in a distant band can pull a mark far out, and the centre too.", "The shares of the highest filled and the lowest empty state are means over any states that are degenerate with them. Those within 0.3 eV can differ, since a flatter band nearby can outweigh that state.", "The rest of the states lies in shells that aren't named, such as most elements' outer s, or in no orbital, as between the atoms. Most metals' empty p shells aren't projected on, so their neighbours' counts and shares take in part of that weight.", "The d shell of Ce is wide enough to take in part of the neighbours' states, so its weight in the filled states can be too high.", "These states are calculated without spin–orbit coupling, which would split Ce 4f, Rb 4p and Se 4p.", "The remaining notes are on the crystal's structure and ground state.", "r²SCAN leaves the 4f electron of trivalent Ce at the Fermi level, which can make an insulator a metal. A partly filled 4f shell has several states in r²SCAN, and a calculation can end in one that is up to 0.1 eV per atom above the lowest.", "The gap in r²SCAN+rVV10 is typically 20 to 30% too narrow, by our tests."], "caution": "The crystal's structure or ground state is in some doubt; see the notes after the results.", "values": {"filled_shells": {"Rb 4p": {"electrons_per_atom": 6.0, "centre_eV": -10.06, "lower_mark_eV": -10.6, "upper_mark_eV": -9.9}, "Ce 5d": {"electrons_per_atom": 2.1, "centre_eV": null, "lower_mark_eV": null, "upper_mark_eV": -0.7}, "Ce 4f": {"electrons_per_atom": 1.0, "centre_eV": -0.35, "lower_mark_eV": -1.0, "upper_mark_eV": -0.1}, "Se 4p": {"electrons_per_atom": 4.8, "centre_eV": -0.94, "lower_mark_eV": -1.9, "upper_mark_eV": -0.2}}, "shares_within_0.3_eV_of_the_valence_band_top_percent": {"Se 4p": 82, "Ce 4f": 14, "Ce 5d": 1, "the rest": 3}, "shares_within_0.3_eV_of_the_conduction_band_bottom_percent": {"Ce 4f": 97, "Se 4p": 2, "Ce 5d": 1, "the rest": 1}, "shares_of_the_highest_filled_state_percent": {"Se 4p": 80, "Ce 4f": 18, "Ce 5d": 1, "the rest": 2}, "shares_of_the_lowest_empty_state_percent": {"Ce 4f": 100}}, "structure": {"cell": {"a": 7.465, "b": 12.918, "c": 8.202, "beta": 107.47}, "sites": [["Rb", "2a", 0, 0, 0], ["Rb", "4g", 0, 0.343, 0], ["Na", "2d", 0, 0.5, 0.5], ["Ce", "4h", 0, 0.1675, 0.5], ["Se", "4i", 0.2114, 0, 0.6949], ["Se", "8j", 0.2448, 0.322, 0.7006]], "relaxed_in": "r²SCAN+rVV10", "starting_structure": "a calculated one from the Alexandria database"}, "ground_state": {"method": "r²SCAN+rVV10", "program": "our DFT code", "energy_above_hull_meV_per_atom": 0, "magnetic_order": "none"}, "notes_on_the_results": {"notes": ["Part of Ce 5d lies far down, among the s bands, which pull its lower mark down to −10.6 eV, and can pull its centre too, which comes out at −2.32 eV, so neither is given as a value.", "The highest energy at which Rb 4p holds most of the states is −9.60 eV, and the next band begins 7.25 eV above that.", "The remaining notes are on the crystal's structure and ground state.", "Its Ce comes out tetravalent, with no moment, which is doubtful in a compound without N, O, F or Cl: in our tests Ce was trivalent in all 30 such compounds that had a gap and a measured structure, though most of their formulas ask for that. So the real crystal, if it exists, may have moments on Ce, and then a narrower gap or none, whatever the method's usual error."]}, "run_times": {"this_property": ["Our DFT code, r²SCAN+rVV10 single point with density of states (12 atoms, 4×4×4 k-mesh, 567-point k-mesh for the density of states): 79 s on 16 vCPUs (Intel Xeon)."]}}